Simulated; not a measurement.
{"series": "Core levels after adsorption of GaEt3 on Ru(0001)", "what_changes": "how the surface is ended", "about": "These values are gathered from the members' own records, and the series may have further members that aren't given here. A pair of members is compared in the methods that have both. The methods disagree on it if two put it in opposite orders, each by more than any stated margin, and it's otherwise too close to tell if one is within that margin. Signs are counted likewise. A percentage is null where the mean size is within the margin. Agreement between methods doesn't show that they're right.", "quantities": [{"quantity": "Ga 2p3/2 binding energy from the Fermi level, in eV", "methods_and_checks": ["Plane-wave PAW DFT in VASP 6.6.1, as the difference of total energies with and without a core hole, corrected on a surface for the hole's periodic images. Each functional takes the same structure, which r²SCAN+rVV10 in our DFT code relaxed, mostly from a learned potential's proposal. Each element's binding energies are tied to one measured line, so the functionals' agreement on their size shows little, and it's their changes between members that test them. The runs have a frozen core, and on our test molecules r²SCAN's 2p shifts of Al, Si, P and S were on average 6 to 7% larger than all-electron PySCF's, by up to 0.6 eV, and some metals' were off by as large a share or more. A small shift whose initial- and final-state parts nearly cancel can be off by a larger one. A member with unlike atoms of an element gives the sort that its note names. Unless the quantity names an element, that atom can be of another element from one member to the next, as the one that binds comes first. Outside metals each face has its own zero, its vacuum level, so a change of binding energy between faces includes that of their potentials, and spectra wouldn't show it as it stands. Members can differ in their site and coverage, and their own records have the known errors."], "members": [{"member": "bare Ru(0001)", "note": "2p3/2 of Ga in GaEt3, bonded to 3 C, and to 3 Ru of the surface; its sort is unchecked against measurements", "r²SCAN": 1115.99, "RPBE": 1115.97, "PBEsol": 1115.91}, {"member": "Ru(0001), with a full layer of H in fcc hollows", "note": "2p3/2 of Ga in GaEt3 (which has no bond to the surface), bonded to 3 C; its own record has a doubt; its sort is unchecked against measurements", "r²SCAN": 1116.21, "RPBE": 1116.16, "PBEsol": 1116.06}, {"member": "Ru(0001), with a quarter layer of O in hcp hollows (2×2)", "note": "2p3/2 of Ga in GaEt3, bonded to 3 C, and to O of the surface; its sort is unchecked against measurements", "r²SCAN": 1115.93, "RPBE": 1115.9, "PBEsol": 1115.82}], "agreement": {"margin": 0.1, "all methods": {"on_each_member's_sign": {"agree": 3, "disagree": 0}, "on_each_pair's_order": {"agree": 2, "disagree": 0, "too_close_to_tell": 1}}, "RPBE against r²SCAN": {"on_each_member's_sign": {"agree": 3, "disagree": 0}, "on_each_pair's_order": {"agree": 2, "disagree": 0, "too_close_to_tell": 1}, "mean_difference": -0.0333, "mean_absolute_difference_as_percent_of_the_mean_size": 0.0, "mean_absolute_difference_in_changes_between_members_as_percent_of_their_mean_size": 10.7}, "PBEsol against r²SCAN": {"on_each_member's_sign": {"agree": 3, "disagree": 0}, "on_each_pair's_order": {"agree": 2, "disagree": 0, "too_close_to_tell": 1}, "mean_difference": -0.113, "mean_absolute_difference_as_percent_of_the_mean_size": 0.0, "mean_absolute_difference_in_changes_between_members_as_percent_of_their_mean_size": 25.0}}}, {"quantity": "shift from free GaEt3's Ga bonded to 3 C, in eV", "methods_and_checks": ["Plane-wave PAW DFT in VASP 6.6.1, as the difference of total energies with and without a core hole, corrected on a surface for the hole's periodic images. Each functional takes the same structure, which r²SCAN+rVV10 in our DFT code relaxed, mostly from a learned potential's proposal. Each element's binding energies are tied to one measured line, so the functionals' agreement on their size shows little, and it's their changes between members that test them. The runs have a frozen core, and on our test molecules r²SCAN's 2p shifts of Al, Si, P and S were on average 6 to 7% larger than all-electron PySCF's, by up to 0.6 eV, and some metals' were off by as large a share or more. A small shift whose initial- and final-state parts nearly cancel can be off by a larger one. A member with unlike atoms of an element gives the sort that its note names. Unless the quantity names an element, that atom can be of another element from one member to the next, as the one that binds comes first. Outside metals each face has its own zero, its vacuum level, so a change of binding energy between faces includes that of their potentials, and spectra wouldn't show it as it stands. Members can differ in their site and coverage, and their own records have the known errors."], "members": [{"member": "bare Ru(0001)", "note": "2p3/2 of Ga in GaEt3, bonded to 3 C, and to 3 Ru of the surface; counted from free GaEt3's Ga bonded to 3 C; its sort is unchecked against measurements", "r²SCAN": -1.72, "RPBE": -1.78, "PBEsol": -1.57}, {"member": "Ru(0001), with a full layer of H in fcc hollows", "note": "2p3/2 of Ga in GaEt3 (which has no bond to the surface), bonded to 3 C; counted from free GaEt3's Ga bonded to 3 C; its own record has a doubt; its sort is unchecked against measurements", "r²SCAN": -1.55, "RPBE": -1.61, "PBEsol": -1.58}, {"member": "Ru(0001), with a quarter layer of O in hcp hollows (2×2)", "note": "2p3/2 of Ga in GaEt3, bonded to 3 C, and to O of the surface; counted from free GaEt3's Ga bonded to 3 C; its sort is unchecked against measurements", "r²SCAN": -1.62, "RPBE": -1.69, "PBEsol": -1.54}], "agreement": {"margin": 0.1, "all methods": {"on_each_member's_sign": {"agree": 3, "disagree": 0}, "on_each_pair's_order": {"agree": 0, "disagree": 0, "too_close_to_tell": 3}}, "RPBE against r²SCAN": {"on_each_member's_sign": {"agree": 3, "disagree": 0}, "on_each_pair's_order": {"agree": 1, "disagree": 0, "too_close_to_tell": 2}, "mean_difference": -0.0633, "mean_absolute_difference_as_percent_of_the_mean_size": 3.9, "mean_absolute_difference_in_changes_between_members_as_percent_of_their_mean_size": 5.9}, "PBEsol against r²SCAN": {"on_each_member's_sign": {"agree": 3, "disagree": 0}, "on_each_pair's_order": {"agree": 0, "disagree": 0, "too_close_to_tell": 3}, "mean_difference": 0.0667, "mean_absolute_difference_as_percent_of_the_mean_size": 5.3, "mean_absolute_difference_in_changes_between_members_as_percent_of_their_mean_size": 105.9}}}, {"quantity": "C 1s binding energy from the Fermi level, in eV", "methods_and_checks": ["Plane-wave PAW DFT in VASP 6.6.1, as the difference of total energies with and without a core hole, corrected on a surface for the hole's periodic images. Each functional takes the same structure, which r²SCAN+rVV10 in our DFT code relaxed, mostly from a learned potential's proposal. Each element's binding energies are tied to one measured line, so the functionals' agreement on their size shows little, and it's their changes between members that test them. The runs have a frozen core, and on our test molecules r²SCAN's 2p shifts of Al, Si, P and S were on average 6 to 7% larger than all-electron PySCF's, by up to 0.6 eV, and some metals' were off by as large a share or more. A small shift whose initial- and final-state parts nearly cancel can be off by a larger one. A member with unlike atoms of an element gives the sort that its note names. Unless the quantity names an element, that atom can be of another element from one member to the next, as the one that binds comes first. Outside metals each face has its own zero, its vacuum level, so a change of binding energy between faces includes that of their potentials, and spectra wouldn't show it as it stands. Members can differ in their site and coverage, and their own records have the known errors."], "members": [{"member": "bare Ru(0001)", "note": "1s of C in GaEt3, bonded to 2 H, C and Ga, and to Ru of the surface; its sort is unchecked against measurements", "r²SCAN": 283.51, "RPBE": 283.55, "PBEsol": 283.61}, {"member": "Ru(0001), with a full layer of H in fcc hollows", "note": "1s of C in GaEt3 (which has no bond to the surface), bonded to 2 H, C and Ga; its sort is unchecked against measurements", "r²SCAN": 283.08, "RPBE": 283.15, "PBEsol": 283.17}, {"member": "Ru(0001), with a quarter layer of O in hcp hollows (2×2)", "note": "1s of C in GaEt3, bonded to 2 H, C and Ga; its sort is unchecked against measurements", "r²SCAN": 283.19, "RPBE": 283.26, "PBEsol": 283.27}], "agreement": {"margin": 0.1, "all methods": {"on_each_member's_sign": {"agree": 3, "disagree": 0}, "on_each_pair's_order": {"agree": 2, "disagree": 0, "too_close_to_tell": 1}}, "RPBE against r²SCAN": {"on_each_member's_sign": {"agree": 3, "disagree": 0}, "on_each_pair's_order": {"agree": 3, "disagree": 0}, "mean_difference": 0.06, "mean_absolute_difference_as_percent_of_the_mean_size": 0.0, "mean_absolute_difference_in_changes_between_members_as_percent_of_their_mean_size": 7.0}, "PBEsol against r²SCAN": {"on_each_member's_sign": {"agree": 3, "disagree": 0}, "on_each_pair's_order": {"agree": 2, "disagree": 0, "too_close_to_tell": 1}, "mean_difference": 0.09, "mean_absolute_difference_as_percent_of_the_mean_size": 0.0, "mean_absolute_difference_in_changes_between_members_as_percent_of_their_mean_size": 4.7}}}, {"quantity": "shift from free GaEt3's C bonded to 2 H, C and Ga, in eV", "methods_and_checks": ["Plane-wave PAW DFT in VASP 6.6.1, as the difference of total energies with and without a core hole, corrected on a surface for the hole's periodic images. Each functional takes the same structure, which r²SCAN+rVV10 in our DFT code relaxed, mostly from a learned potential's proposal. Each element's binding energies are tied to one measured line, so the functionals' agreement on their size shows little, and it's their changes between members that test them. The runs have a frozen core, and on our test molecules r²SCAN's 2p shifts of Al, Si, P and S were on average 6 to 7% larger than all-electron PySCF's, by up to 0.6 eV, and some metals' were off by as large a share or more. A small shift whose initial- and final-state parts nearly cancel can be off by a larger one. A member with unlike atoms of an element gives the sort that its note names. Unless the quantity names an element, that atom can be of another element from one member to the next, as the one that binds comes first. Outside metals each face has its own zero, its vacuum level, so a change of binding energy between faces includes that of their potentials, and spectra wouldn't show it as it stands. Members can differ in their site and coverage, and their own records have the known errors."], "members": [{"member": "bare Ru(0001)", "note": "1s of C in GaEt3, bonded to 2 H, C and Ga, and to Ru of the surface; counted from free GaEt3's C bonded to 2 H, C and Ga; its sort is unchecked against measurements", "r²SCAN": -0.92, "RPBE": -1.03, "PBEsol": -0.83}, {"member": "Ru(0001), with a full layer of H in fcc hollows", "note": "1s of C in GaEt3 (which has no bond to the surface), bonded to 2 H, C and Ga; counted from free GaEt3's C bonded to 2 H, C and Ga; its sort is unchecked against measurements", "r²SCAN": -1.4, "RPBE": -1.45, "PBEsol": -1.41}, {"member": "Ru(0001), with a quarter layer of O in hcp hollows (2×2)", "note": "1s of C in GaEt3, bonded to 2 H, C and Ga; counted from free GaEt3's C bonded to 2 H, C and Ga; its sort is unchecked against measurements", "r²SCAN": -1.08, "RPBE": -1.16, "PBEsol": -1.03}], "agreement": {"margin": 0.1, "all methods": {"on_each_member's_sign": {"agree": 3, "disagree": 0}, "on_each_pair's_order": {"agree": 3, "disagree": 0}}, "RPBE against r²SCAN": {"on_each_member's_sign": {"agree": 3, "disagree": 0}, "on_each_pair's_order": {"agree": 3, "disagree": 0}, "mean_difference": -0.08, "mean_absolute_difference_as_percent_of_the_mean_size": 7.1, "mean_absolute_difference_in_changes_between_members_as_percent_of_their_mean_size": 12.5}, "PBEsol against r²SCAN": {"on_each_member's_sign": {"agree": 3, "disagree": 0}, "on_each_pair's_order": {"agree": 3, "disagree": 0}, "mean_difference": 0.0433, "mean_absolute_difference_as_percent_of_the_mean_size": 4.4, "mean_absolute_difference_in_changes_between_members_as_percent_of_their_mean_size": 20.8}}}, {"quantity": "shift from free GaEt3's C bonded to 3 H and C, in eV", "methods_and_checks": ["Plane-wave PAW DFT in VASP 6.6.1, as the difference of total energies with and without a core hole, corrected on a surface for the hole's periodic images. Each functional takes the same structure, which r²SCAN+rVV10 in our DFT code relaxed, mostly from a learned potential's proposal. Each element's binding energies are tied to one measured line, so the functionals' agreement on their size shows little, and it's their changes between members that test them. The runs have a frozen core, and on our test molecules r²SCAN's 2p shifts of Al, Si, P and S were on average 6 to 7% larger than all-electron PySCF's, by up to 0.6 eV, and some metals' were off by as large a share or more. A small shift whose initial- and final-state parts nearly cancel can be off by a larger one. A member with unlike atoms of an element gives the sort that its note names. Unless the quantity names an element, that atom can be of another element from one member to the next, as the one that binds comes first. Outside metals each face has its own zero, its vacuum level, so a change of binding energy between faces includes that of their potentials, and spectra wouldn't show it as it stands. Members can differ in their site and coverage, and their own records have the known errors."], "members": [{"member": "bare Ru(0001)", "note": "1s of C in GaEt3, bonded to 3 H and C; counted from free GaEt3's C bonded to 3 H and C; its sort is unchecked against measurements", "r²SCAN": -0.84, "RPBE": -0.96, "PBEsol": -0.8}, {"member": "Ru(0001), with a full layer of H in fcc hollows", "note": "1s of C in GaEt3 (which has no bond to the surface), bonded to 3 H and C; counted from free GaEt3's C bonded to 3 H and C; its sort is unchecked against measurements", "r²SCAN": -1.44, "RPBE": -1.49, "PBEsol": -1.45}, {"member": "Ru(0001), with a quarter layer of O in hcp hollows (2×2)", "note": "1s of C in GaEt3, bonded to 3 H and C; counted from free GaEt3's C bonded to 3 H and C; its sort is unchecked against measurements", "r²SCAN": -1.16, "RPBE": -1.3, "PBEsol": -1.15}], "agreement": {"margin": 0.1, "all methods": {"on_each_member's_sign": {"agree": 3, "disagree": 0}, "on_each_pair's_order": {"agree": 3, "disagree": 0}}, "RPBE against r²SCAN": {"on_each_member's_sign": {"agree": 3, "disagree": 0}, "on_each_pair's_order": {"agree": 3, "disagree": 0}, "mean_difference": -0.103, "mean_absolute_difference_as_percent_of_the_mean_size": 9.0, "mean_absolute_difference_in_changes_between_members_as_percent_of_their_mean_size": 15.0}, "PBEsol against r²SCAN": {"on_each_member's_sign": {"agree": 3, "disagree": 0}, "on_each_pair's_order": {"agree": 3, "disagree": 0}, "mean_difference": 0.0133, "mean_absolute_difference_as_percent_of_the_mean_size": 1.7, "mean_absolute_difference_in_changes_between_members_as_percent_of_their_mean_size": 8.3}}}, {"quantity": "shift from the substrate's own line, of a surface atom that the species has changed, in eV", "methods_and_checks": ["Plane-wave PAW DFT in VASP 6.6.1, as the difference of total energies with and without a core hole, corrected on a surface for the hole's periodic images. Each functional takes the same structure, which r²SCAN+rVV10 in our DFT code relaxed, mostly from a learned potential's proposal. Each element's binding energies are tied to one measured line, so the functionals' agreement on their size shows little, and it's their changes between members that test them. The runs have a frozen core, and on our test molecules r²SCAN's 2p shifts of Al, Si, P and S were on average 6 to 7% larger than all-electron PySCF's, by up to 0.6 eV, and some metals' were off by as large a share or more. A small shift whose initial- and final-state parts nearly cancel can be off by a larger one. A member with unlike atoms of an element gives the sort that its note names. Unless the quantity names an element, that atom can be of another element from one member to the next, as the one that binds comes first. Outside metals each face has its own zero, its vacuum level, so a change of binding energy between faces includes that of their potentials, and spectra wouldn't show it as it stands. Members can differ in their site and coverage, and their own records have the known errors."], "members": [{"member": "bare Ru(0001)", "note": "3d5/2 of surface Ru bonded to 9 Ru, and to C and Ga of the species; its sort is unchecked against measurements", "r²SCAN": -0.28, "RPBE": -0.27, "PBEsol": -0.24}, {"member": "Ru(0001), with a quarter layer of O in hcp hollows (2×2)", "note": "3d5/2 of surface Ru bonded to H and 9 Ru; its sort is unchecked against measurements", "r²SCAN": -0.43, "RPBE": -0.41, "PBEsol": -0.37}], "agreement": {"margin": 0.1, "all methods": {"on_each_member's_sign": {"agree": 2, "disagree": 0}, "on_each_pair's_order": {"agree": 1, "disagree": 0}}, "RPBE against r²SCAN": {"on_each_member's_sign": {"agree": 2, "disagree": 0}, "on_each_pair's_order": {"agree": 1, "disagree": 0}, "mean_difference": 0.015, "mean_absolute_difference_as_percent_of_the_mean_size": 4.2, "mean_absolute_difference_in_changes_between_members_as_percent_of_their_mean_size": 6.7}, "PBEsol against r²SCAN": {"on_each_member's_sign": {"agree": 2, "disagree": 0}, "on_each_pair's_order": {"agree": 1, "disagree": 0}, "mean_difference": 0.05, "mean_absolute_difference_as_percent_of_the_mean_size": 14.1, "mean_absolute_difference_in_changes_between_members_as_percent_of_their_mean_size": 13.3}}}]}